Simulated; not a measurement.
{"formula": "C6H6N6O3", "space_group": "P2_1/m", "property": "relaxed structure and formation energy", "method": {"name": "r²SCAN+rVV10", "program": "dft", "known_error": "On molecular and organic crystals with hydrogen in our tests, none with a Hubbard U, it put 14 formation energies 0.1 eV per atom below their measured enthalpies, and made volumes 5% too small, on average. Its competing phases and elements may have used any of our builds. Put on one zero, their energies agreed within 0.13 meV per atom in nine of ten, but about one magnetic run in fifty ended in another state."}, "notes": ["The hull is built from a list of measured and predicted phases of these elements, in the same method. Most of those were relaxed by a learned potential and then loosely by DFT, which in a few left the potential's cell as it was.", "The formation energy leaves out zero-point energy, which matters with so much hydrogen.", "The cohesive energy is relative to free atoms, and not to free molecules.", "An organic compound can lie far above the hull and still keep, since its bonds change only over high barriers.", "The groups are judged by their atoms' distances, and leave out bonds to metals.", "A label such as C1 counts that element's sites, in the structure's order.", "The formation energy is relative to graphite, H₂ molecules, O₂ molecules and N₂ molecules.", "In a crystal of molecules, the gap in r²SCAN+rVV10 was typically 35 to 45% narrower than by G₀W₀ in our tests."], "values": {"formation_energy_eV_per_atom": 0.094, "energy_above_hull_meV_per_atom": 592, "cohesive_energy_eV_per_atom": 4.55, "band_gap_eV": 2.42, "gap_is_direct": true, "least_direct_gap_eV": 2.42, "density_g_per_cm3": 1.68, "volume_Å3_per_atom": 9.9, "magnetic_order": "none", "covalent_groups_of_non_metals_per_formula_unit": {"C6H6N6O3": 1}, "dimensions_of_bonding": 0, "is_polar": false, "nearest_neighbours_Å": {"C–H": 1.09, "O–N": 1.24, "N–N": 1.28, "C–N": 1.3}, "neighbours": {"C1 and C2": "2 N at 1.30 to 1.43 Å and 1 C at 1.42 to 1.44 Å", "C3 and C6": "1 N at 1.30 to 1.31 Å and 2 C at 1.42 to 1.48 Å", "C4 and C5": "3 H at 1.09 Å and 1 C at 1.48 Å", "H1, H2, H3 and H4": "1 C at 1.09 Å", "O1 and O2": "2 N at 1.35 to 1.39 Å (112° apart)", "O3": "1 N at 1.24 Å", "N1, N4, N5 and N6": "1 C at 1.30 to 1.32 Å and 1 O at 1.35 to 1.39 Å (C–N–O 104 to 106°)", "N2": "1 O at 1.24 Å, 1 N at 1.28 Å and 1 C at 1.43 Å", "N3": "1 N at 1.28 Å and 1 C at 1.37 Å (N–N–C 117°)"}, "lowest_mixture_of_other_formulas": [{"formula": "NH4HCO3", "space_group": "Pccn", "share_of_atoms": 0.357, "formation_energy_eV_per_atom": -0.965, "structure_is_from": "the Materials Project"}, {"formula": "C", "share_of_atoms": 0.232}, {"formula": "N2", "space_group": "P4_2/mnm", "share_of_atoms": 0.214, "formation_energy_eV_per_atom": -0.047, "structure_is_from": "the Materials Project"}, {"formula": "NH4CH2O2N", "space_group": "Ibam", "share_of_atoms": 0.196, "formation_energy_eV_per_atom": -0.731, "structure_is_from": "the Materials Project"}], "energy_above_that_mixture_meV_per_atom": 592}, "measured": ["The calculation began from the structure of COD 4504975 (doi:10.1021/cg049717e).", "Measured: volume 10.78 Å³/atom (293 K, diffraction)."], "structure": {"cell": {"a": 6.769, "b": 5.92, "c": 10.765, "beta": 105.53}, "sites": [["C", "2e", 0.0469, 0.25, 0.2031], ["C", "2e", 0.1762, 0.25, 0.5462], ["C", "2e", 0.3571, 0.25, 0.6528], ["C", "2e", 0.5731, 0.25, 0.6485], ["C", "2e", 0.6599, 0.25, 0.066], ["C", "2e", 0.8845, 0.25, 0.0873], ["H", "2e", 0.5838, 0.25, 0.9633], ["H", "2e", 0.6764, 0.25, 0.7454], ["H", "4f", 0.3868, 0.6018, 0.8888], ["H", "4f", 0.3951, 0.6014, 0.4029], ["O", "2e", 0.0869, 0.25, 0.721], ["O", "2e", 0.1803, 0.25, 0.0483], ["O", "2e", 0.8464, 0.25, 0.3421], ["N", "2e", 0.0119, 0.25, 0.5899], ["N", "2e", 0.0244, 0.25, 0.3314], ["N", "2e", 0.1921, 0.25, 0.4221], ["N", "2e", 0.2251, 0.25, 0.1783], ["N", "2e", 0.3, 0.25, 0.7586], ["N", "2e", 0.9707, 0.25, 0.9924]], "relaxed_in": "r²SCAN+rVV10", "before_relaxation": {"source": "a measured one from the Crystallography Open Database", "space_group": "P2_1/m", "cell": {"a": 6.947, "b": 6.246, "c": 10.76, "beta": 104.23}, "sites": [["C", "2e", 0.0361, 0.25, 0.201], ["C", "2e", 0.1734, 0.25, 0.5442], ["C", "2e", 0.3511, 0.25, 0.646], ["C", "2e", 0.5603, 0.25, 0.6358], ["C", "2e", 0.6587, 0.25, 0.0723], ["C", "2e", 0.8764, 0.25, 0.0885], ["H", "2e", 0.604, 0.25, 0.974], ["H", "2e", 0.642, 0.25, 0.712], ["H", "4f", 0.379, 0.629, 0.883], ["H", "4f", 0.408, 0.6313, 0.412], ["O", "2e", 0.0932, 0.25, 0.7222], ["O", "2e", 0.1605, 0.25, 0.0431], ["O", "2e", 0.8476, 0.25, 0.3486], ["N", "2e", 0.016, 0.25, 0.5914], ["N", "2e", 0.0188, 0.25, 0.3319], ["N", "2e", 0.1836, 0.25, 0.4171], ["N", "2e", 0.2063, 0.25, 0.1739], ["N", "2e", 0.3005, 0.25, 0.7539], ["N", "2e", 0.957, 0.25, 0.992]]}}, "notes_on_the_results": {"notes": ["DFT reaches this structure both by itself and after a learned potential has taken the relaxation's first steps. No distortion of lower symmetry was looked for, except any that an order of spins or orbitals brings, so the crystal may be unstable against one.", "Its volume ends 8% smaller than in the measured structure from which it began. The calculation leaves out thermal and zero-point expansion.", "The strongest bonds, judged by their lengths, form separate C₆H₆O₃N₆ groups, and the shortest contact between those is H–H at 2.49 Å. Between atoms other than H it is N–N at 2.99 Å.", "Another structure of this formula, one from the Materials Project in space group Pnma, made of separate C₂H₂ON₂ molecules, lies 335 meV per atom below the crystal. That structure has a formation energy of −0.241 eV per atom and 10.7 Å³ per atom, and is listed with 28 atoms in its primitive cell. On its own mesh of k-points, that structure's gap is 4.2 eV in r²SCAN+rVV10.", "The relaxed crystal is itself among the listed phases, and the Materials Project or the COD lists a sample in its space group.", "No moments survive from a start with parallel spins.", "The band gap is direct, at Γ. The valence bands are as high at the zone-boundary point k = (0, 0, 0.5), to within 0.01 eV. Here k is in the reciprocal axes of the conventional cell."]}, "run_times": {"relaxation_and_ground_state": ["The learned potential PET-MAD, first guess at the structure, which DFT may not use (42 atoms): 36 s on 4 vCPUs (AMD EPYC).", "r²SCAN+rVV10 single point, 2 runs (42 atoms, 24 k-points, spin-polarised): 9 to 10 s each on 16 vCPUs (AMD EPYC).", "r²SCAN+rVV10 relaxation, 4 runs (42 atoms): from 12 s (18 k-points, 10 steps) to 19 s (24 k-points, 12 steps) on 16 vCPUs (AMD EPYC), summing to 57 s.", "r²SCAN+rVV10 single point with band energies, 2 runs (42 atoms, 24 k-points): 8 s (bands at 20 k-points) and 15 s (bands at 75 k-points) on 16 vCPUs (AMD EPYC).", "Together these used 29 vCPU-minutes."]}}